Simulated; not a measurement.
{"formula": "Sr2GaTaO6", "space_group": "I4/m", "property": "point defect", "of": {"defect": "interstitial H"}, "method": {"name": "HSE06 supercell at one k-point, with the atoms held where r²SCAN left them after a search in PBEsol, and corrected for its size", "program": "VASP 6.6.1, with our DFT code for the band gap and the permittivities, and pydefect 0.10.1 for the correction", "known_error": "Hydrogen's levels were 0.09 eV from measured ones on average in eight semiconductors, though in wide gaps it came out deep where a shallow state is also seen."}, "notes": ["Charges from +1 to −3 were calculated, in a supercell of 60 atoms whose images lie 9.6 Å apart. There, at one mean-value k-point, away from Γ, VASP relaxed 18 defect structures with PBEsol, and then, with r²SCAN, the best at each charge that the defect held. A relaxation stops, often at its first step in the second functional, once it is predicted to gain under 4 meV more in the first or 8 meV in the second, and that gain is counted. One that runs out of steps may have up to 50 meV left. The size correction (after Kumagai and Oba) uses a static permittivity of 25 to 27 by axis.", "The study in r²SCAN has these doubts. A charge more negative than −1 would be unusual for this defect, and isn't counted. Its last electrons may be trapped on the host's atoms beside it. Whether a charge more negative than −1 is stable isn't known, since that turns on an energy that this method can't give. The hybrid ran only on its structures, so a level beside a charge of −2 isn't settled here either.", "Only its likeliest places were calculated, so a lower one may have been missed. Only the nearest neighbours are listed, so longer bonds may be left out.", "In such a compound of Ta, HSE06's gap may be too wide as well as too narrow, and the levels' depths err with it.", "The remaining notes are on the crystal's structure and ground state.", "In a wide-gap oxide of Ti, V, Nb, Ta, Mo or W, the gap in r²SCAN is typically 0 to 15% below the measured edge of absorption, by our tests.", "With spin–orbit coupling a gap in r²SCAN is usually too narrow, so it needn't be nearer the real one than the gap without."], "caution": "Some of these results are doubtful; see the notes after them.", "values": {"host_band_gap_eV": 5.66, "stable_charges": [1, -1], "further_charges_may_be_stable": true, "transition_levels": [{"charges": "+1/-1", "above_valence_band_eV": 4.04, "below_conduction_band_eV": 1.62}]}, "structure": {"cell": {"a": 5.561, "c": 7.927}, "sites": [["Sr", "4d", 0, 0.5, 0.25], ["Ga", "2a", 0, 0, 0], ["Ta", "2b", 0, 0, 0.5], ["O", "4e", 0, 0, 0.2503], ["O", "8h", 0.2222, 0.2777, 0]], "relaxed_in": "r²SCAN", "starting_structure": "a measured one from the Crystallography Open Database"}, "ground_state": {"method": "r²SCAN", "program": "our DFT code", "energy_above_hull_meV_per_atom": 0, "magnetic_order": "none"}, "notes_on_the_results": {"notes": ["VASP then ran HSE06 on six of the defect's structures and on the perfect cell, with the atoms held. Those are the states that were stable in r²SCAN or might become so, and the hybrid hasn't tested any other charge. The valence-band top is the perfect cell's highest level, moved by r²SCAN's step from its k-point to the true top, and the gap of 5.7 eV is HSE06's by our DFT code. These values leave out spin–orbit coupling, which narrows the ground state's gap by 0.11 eV.", "As the Fermi level rises through the gap, the defect's charge seems to go from +1 to −1, then −2. (+1/−1) lies 4.04 eV above the valence-band top and 1.62 eV below the conduction-band bottom. It takes more than one electron at once (negative U), and there the charge 0 lies 1.04 eV higher. (−1/−2) isn't settled, and came out 5.44 eV above the valence-band top and 0.22 eV below the conduction-band bottom.", "Counting from the valence-band top, the study from r²SCAN's energies, in the same gap, has (+1/−1) at 3.97 eV; (−1/−2) at 5.49 eV. Not all of that study's levels are settled.", "At a charge of +1, it has 1 O at 0.99 Å. At a charge of −1, it has 1 Ta at 1.76 Å, 2 O at 2.06 Å and 2 Sr at 2.28 Å. At a charge of −2, with one unpaired electron and 83% of the atoms' spin on one Ta, it has 1 Ta at 1.79 Å, 2 O at 2.12 Å and 2 Sr at 2.19 to 2.25 Å.", "That near the conduction-band bottom, and at so high a charge, (−1/−2) may not lie in the gap at all, given the error of the correction for the cell's size."]}, "run_times": {"this_property": ["Our DFT code, HSE06 single point with band energies (10 atoms, 4×4×4 k-mesh, bands at 3 k-points): 24 s on 16 vCPUs (AMD EPYC).", "Our DFT code, r²SCAN single point with band energies (10 atoms, 6×6×6 k-mesh, bands at 4 k-points): 11 s on 4 vCPUs (AMD EPYC).", "Our DFT code, r²SCAN DFPT Γ-point phonons, permittivity and Born charges with their ground state (10 atoms, 4×4×4 k-mesh, further k-points of its own for the field's response): 21 s on 16 vCPUs (Intel Xeon).", "pydefect, finite-size charge corrections, 28 runs: 2 to 4 s each on 4 vCPUs (AMD EPYC), summing to 71 s.", "Its runs, timed or not, include those on the perfect crystal, and the semilocal search for the defect's structures."]}}